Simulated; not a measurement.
{"material": "amorphous SiO₂/largely crystalline HfO₂ with an oxide layer of Ho, at 3.6×10¹⁴ cations/cm²", "family": "thinner and thicker dipole layers between amorphous silica and largely crystalline hafnia", "design": {"dopant": "Ho", "codopant": null, "share": 50, "cations": 4}, "added_cations_1e14_per_cm2": {"Ho": 3.63}, "method": "Learned potentials made this structure. NEP89 quenched the two films, and PET-MAD relaxed them, and then, with every mass set to 25 u, melted the middle of the stack at 5000 K, held it at 3200 K for 4.5 ps, cooled it to 1400 K in 9 ps and then to 100 K, and relaxed it. r²SCAN in our DFT code at 500 eV (PAW, Γ point, dipole correction) then relaxed it for up to 12 steps, towards 0.12 eV/Å. Atoms tagged 0 stayed where the potentials put them, and those tagged 2 moved as one body. The undoped stacks' and crystalline oxides' values were calculated beforehand in our DFT code, with the same PAW files. A threshold shift is the vacuum step of a blank, which is the same stack with a layer of HfO₂, less this stack's. The learned potential is poor for open 4f shells, so it melted Y in place of Ho, and only the DFT relaxation tells the two apart. There Ho is trivalent, with its 4f electrons held in the core, so their levels are left out of the gap. The blank's layer has as many cations as this one. What HSE06 adds to the blank is taken from a blank with eight. No cell was tested for whether bonds still join the silica to the hafnia.", "check_against_measurements": "At this dose the method failed its check. With La, Al and Y, mean shifts from the blank were 0.165 V off, where predicting no shift gives 0.166, though the three came out in the measured order. From the stack with no layer, which wasn't the check's zero, they were 0.05 V off. The measured values were interpolated or scaled from other doses, and the other elements and quantities are unchecked at this one. No measured shift was compared for Ho.", "limits": "There is no silicon channel, gate metal or fixed charge, and the layer was put at the interface by hand. The potentials have no explicit long-range electrostatics. PET-MAD's energies favour large dipoles more than r²SCAN's do, so it probably exaggerates differences between layers. The slab's free faces can set its gap. The melt's height is fixed by an assumed volume for each oxide, which the added thickness mostly repeats.", "note": "This is one small glass. Its step scatters from glass to glass by 0.6 to 1.2 V, depending on the layer, so only the mean of many is a prediction. A state's shares are as our DFT code divides it among the atoms, and another division would give other shares.", "caution": "Some of these results are doubtful; see the notes after them.", "zero_of_the_shifts": "The blank only adds HfO₂ to HfO₂, which should shift nothing, yet its vacuum step lies 0.21 ± 0.05 V from that of the stack with no layer, for an unknown cause. So the zero of these shifts is unsure by about that much, and those from the blank were mostly more negative than the measured ones. This layer's mean shift is negative from the blank and positive from the stack with no layer, so the calculation doesn't show which way it moves a threshold.", "threshold_shift_of_all_cells_V": {"mean": -0.063, "standard_error": 0.062, "cells": 128, "mean_from_the_stack_with_no_layer": 0.15}, "r2SCAN": {"vacuum_step_hafnia_less_silica_eV": -1.513, "slab_gap_eV": 4.292, "highest_filled_state_shares": {"Si": 0.04, "O": 0.94, "Hf": 0.0, "Ho": 0.01}, "lowest_empty_state_shares": {"Si": 0.0, "O": 0.4, "Hf": 0.6, "Ho": 0.0}, "threshold_shift_V": -0.702, "largest_force_left_eV_per_angstrom": 0.078, "dopants": {"Ho": {"effective_coordination_number": 4.96, "oxygen_bond_angstrom": 2.237, "share_of_its_oxygens_on_Si": 0.72, "share_of_its_oxygens_on_Hf": 0.33}}, "Si_O_Si_bridges": 42, "oxygens_on_one_Si": 12, "O_O_bonds": 0}, "structure_from_the_learned_potentials": {"cell_angstrom": [10.5, 10.5, 28.0], "elements": "Si O Si Si Si O O Si O O Si O O O O O Si O Si O O O O Si O Si Si O O O O Si O O O Si Si Si O O O Si Si Si Si O Si O O O O O O Si O O Si O O O O O O O O O Si O O Si O O Hf Hf O O O O Hf O Hf O O O O O O O Hf O O O O Hf Hf O O O Hf Hf O O Hf Hf O O O Hf O O O O O O O Hf Hf O Hf O O O O O O O O Hf O Hf O Hf Hf O O Hf O Hf O Hf O Hf Hf O O Ho O O Ho Ho Ho O O O", "tags": "0001010000011000011101010110001101000011101101101010110000110100111010112122212111221112112122221221222122112211222122111122111212112112212211111111111111", "positions_angstrom": [[4.517, 4.554, 6.282], [3.075, 4.313, 6.975], [4.161, 9.939, 6.299], [8.076, 7.253, 12.102], [8.043, 7.101, 6.365], [4.352, 0.834, 10.366], [4.951, 3.144, 5.626], [3.866, 0.668, 8.78], [1.1, 3.578, 8.642], [8.564, 9.489, 8.731], [5.426, 1.963, 6.642], [9.723, 0.199, 10.845], [2.006, 5.129, 16.668], [9.339, 2.092, 8.37], [1.422, 2.11, 6.535], [8.844, 5.83, 5.768], [1.598, 0.598, 7.115], [3.631, 7.767, 13.297], [5.283, 0.92, 11.75], [8.481, 8.475, 11.127], [9.036, 8.365, 6.427], [4.356, 5.52, 12.107], [6.899, 2.22, 7.208], [7.36, 7.438, 14.958], [2.257, 0.732, 8.594], [5.761, 5.771, 11.249], [9.462, 9.346, 10.09], [7.51, 6.721, 7.862], [4.508, 1.939, 7.996], [8.569, 0.456, 6.473], [2.612, 9.251, 11.383], [1.287, 8.287, 11.348], [5.689, 4.797, 7.389], [1.93, 6.778, 11.544], [2.621, 10.382, 6.08], [6.006, 6.187, 8.161], [9.541, 4.578, 6.484], [8.461, 1.982, 6.989], [6.482, 7.071, 11.855], [5.557, 5.993, 9.688], [0.342, 8.415, 10.039], [9.264, 9.726, 7.263], [3.026, 6.385, 12.687], [0.737, 9.761, 13.969], [1.624, 3.633, 7.089], [6.792, 0.54, 11.483], [2.086, 4.52, 15.096], [5.227, 0.574, 5.828], [6.751, 4.485, 11.536], [0.638, 4.596, 6.224], [2.26, 5.54, 13.832], [5.017, 7.252, 7.44], [5.186, 2.114, 12.901], [3.353, 9.311, 12.838], [9.304, 4.631, 8.117], [4.519, 5.859, 5.291], [5.155, 7.275, 5.814], [0.322, 10.137, 7.308], [8.306, 7.841, 13.605], [10.372, 0.605, 13.764], [6.736, 7.377, 5.43], [0.436, 8.733, 12.68], [4.384, 8.617, 5.393], [4.37, 9.854, 7.939], [0.276, 8.976, 15.274], [9.418, 3.695, 10.492], [8.474, 4.334, 11.658], [8.979, 3.137, 5.967], [2.372, 10.007, 13.932], [10.008, 3.449, 9.002], [0.668, 3.704, 15.137], [8.625, 3.494, 12.974], [3.7, 2.834, 21.189], [1.956, 6.434, 18.529], [8.944, 1.423, 20.704], [3.702, 1.462, 22.663], [1.953, 3.952, 20.887], [3.741, 10.498, 18.95], [0.202, 2.838, 21.184], [7.219, 2.533, 18.929], [5.436, 1.155, 18.602], [3.577, 3.807, 15.162], [5.449, 1.424, 20.703], [3.698, 6.722, 22.634], [5.32, 2.351, 16.974], [0.282, 0.071, 18.794], [7.122, 0.025, 18.765], [1.955, 9.209, 20.875], [5.452, 6.329, 18.581], [7.099, 3.221, 15.311], [7.201, 4.282, 22.707], [0.048, 7.79, 18.776], [3.697, 4.28, 22.709], [0.204, 8.092, 21.155], [5.449, 5.43, 22.273], [8.949, 3.949, 20.892], [8.959, 4.824, 17.021], [3.707, 9.518, 22.693], [8.954, 0.168, 22.281], [0.411, 9.175, 17.235], [5.449, 3.95, 20.897], [0.203, 4.282, 22.702], [7.204, 8.089, 21.159], [3.788, 3.734, 17.319], [0.2, 6.722, 22.627], [5.446, 6.677, 20.681], [3.779, 2.56, 19.063], [8.875, 6.372, 18.429], [5.458, 9.207, 20.878], [1.953, 6.682, 20.677], [7.722, 0.798, 14.362], [7.289, 7.796, 18.957], [7.198, 1.464, 22.664], [0.205, 9.52, 22.693], [0.203, 1.463, 22.654], [8.967, 1.022, 18.576], [3.705, 8.089, 21.157], [7.198, 6.722, 22.636], [7.197, 3.762, 17.269], [3.642, 7.785, 19.106], [7.218, 5.27, 18.816], [9.191, 2.282, 16.965], [8.945, 6.678, 20.678], [7.207, 9.519, 22.698], [2.102, 10.339, 17.035], [3.636, 5.265, 18.708], [0.178, 2.57, 19.059], [1.952, 5.43, 22.266], [8.139, 7.332, 16.468], [7.198, 2.836, 21.19], [0.261, 5.291, 18.689], [7.062, 9.036, 17.287], [8.95, 5.43, 22.268], [6.629, 8.888, 15.202], [5.307, 7.761, 17.219], [5.456, 0.168, 22.282], [1.957, 1.426, 20.702], [0.23, 3.744, 17.363], [8.953, 9.207, 20.876], [1.956, 0.168, 22.279], [5.322, 10.296, 16.908], [2.002, 1.19, 18.623], [3.694, 9.056, 17.522], [2.079, 7.817, 17.099], [4.717, 10.169, 12.804], [5.77, 0.726, 14.838], [6.569, 6.107, 14.548], [5.501, 4.904, 17.039], [8.495, 10.338, 12.582], [9.22, 2.365, 14.668], [5.742, 4.156, 14.009], [2.005, 2.615, 17.225], [8.898, 5.915, 11.763], [8.95, 9.913, 17.198]]}, "structure_after_r2SCAN": {"cell_angstrom": [10.5, 10.5, 28.0], "elements": "Si O Si Si Si O O Si O O Si O O O O O Si O Si O O O O Si O Si Si O O O O Si O O O Si Si Si O O O Si Si Si Si O Si O O O O O O Si O O Si O O O O O O O O O Si O O Si O O Hf Hf O O O O Hf O Hf O O O O O O O Hf O O O O Hf Hf O O O Hf Hf O O Hf Hf O O O Hf O O O O O O O Hf Hf O Hf O O O O O O O O Hf O Hf O Hf Hf O O Hf O Hf O Hf O Hf Hf O O Ho O O Ho Ho Ho O O O", "tags": "0001010000011000011101010110001101000011101101101010110000110100111010112122212111221112112122221221222122112211222122111122111212112112212211111111111111", "positions_angstrom": [[4.517, 4.554, 6.282], [3.075, 4.313, 6.975], [4.161, 9.939, 6.299], [8.159, 7.097, 11.998], [8.043, 7.101, 6.365], [4.358, 0.807, 10.346], [4.951, 3.144, 5.626], [3.866, 0.668, 8.78], [1.1, 3.578, 8.642], [8.564, 9.489, 8.731], [5.426, 1.963, 6.642], [9.69, 0.076, 10.904], [1.992, 4.879, 16.446], [9.339, 2.092, 8.37], [1.422, 2.11, 6.535], [8.844, 5.83, 5.768], [1.598, 0.598, 7.115], [3.603, 7.677, 13.196], [5.312, 0.811, 11.701], [8.536, 8.292, 11.0], [9.036, 8.365, 6.427], [4.382, 5.444, 12.06], [6.899, 2.22, 7.208], [7.55, 7.183, 14.808], [2.257, 0.732, 8.594], [5.767, 5.722, 11.198], [9.492, 9.276, 10.054], [7.51, 6.721, 7.862], [4.508, 1.939, 7.996], [8.569, 0.456, 6.473], [2.672, 9.172, 11.256], [1.354, 8.2, 11.182], [5.689, 4.797, 7.389], [1.997, 6.686, 11.356], [2.621, 10.382, 6.08], [6.006, 6.187, 8.161], [9.541, 4.578, 6.484], [8.461, 1.982, 6.989], [6.547, 6.971, 11.83], [5.508, 6.024, 9.668], [0.394, 8.388, 9.892], [9.264, 9.726, 7.263], [3.017, 6.292, 12.567], [0.723, 9.6, 13.811], [1.624, 3.633, 7.089], [6.798, 0.36, 11.426], [2.069, 4.312, 14.862], [5.227, 0.574, 5.828], [6.724, 4.402, 11.395], [0.638, 4.596, 6.224], [2.216, 5.416, 13.661], [5.017, 7.252, 7.44], [5.251, 2.046, 12.798], [3.354, 9.234, 12.741], [9.304, 4.631, 8.117], [4.519, 5.859, 5.291], [5.155, 7.275, 5.814], [0.322, 10.137, 7.308], [8.485, 7.662, 13.483], [10.311, 0.416, 13.642], [6.736, 7.377, 5.43], [0.494, 8.578, 12.518], [4.384, 8.617, 5.393], [4.37, 9.854, 7.939], [0.262, 8.753, 15.074], [9.425, 3.567, 10.495], [8.422, 4.199, 11.599], [8.979, 3.137, 5.967], [2.338, 9.919, 13.802], [10.008, 3.449, 9.002], [0.657, 3.486, 14.888], [8.431, 3.375, 12.93], [3.684, 2.543, 20.942], [1.945, 6.174, 18.286], [8.928, 1.132, 20.456], [3.686, 1.171, 22.416], [1.937, 3.661, 20.639], [3.728, 10.214, 18.712], [0.186, 2.547, 20.937], [7.184, 2.27, 18.691], [5.402, 0.871, 18.369], [3.572, 3.621, 14.912], [5.433, 1.133, 20.456], [3.682, 6.431, 22.387], [5.241, 2.066, 16.734], [0.272, -0.194, 18.574], [7.101, -0.229, 18.53], [1.939, 8.918, 20.628], [5.438, 6.068, 18.336], [6.974, 2.891, 15.134], [7.185, 3.992, 22.46], [0.055, 7.514, 18.572], [3.681, 3.989, 22.462], [0.188, 7.801, 20.908], [5.433, 5.139, 22.025], [8.933, 3.658, 20.645], [8.945, 4.56, 16.776], [3.691, 9.227, 22.446], [8.938, -0.123, 22.033], [0.395, 8.91, 17.032], [5.433, 3.659, 20.65], [0.187, 3.992, 22.454], [7.188, 7.798, 20.912], [3.759, 3.489, 17.08], [0.184, 6.431, 22.38], [5.43, 6.386, 20.434], [3.755, 2.289, 18.818], [8.881, 6.106, 18.201], [5.442, 8.916, 20.63], [1.937, 6.391, 20.429], [7.708, 0.574, 14.299], [7.268, 7.522, 18.722], [7.182, 1.173, 22.417], [0.189, 9.229, 22.446], [0.187, 1.172, 22.407], [8.958, 0.759, 18.338], [3.689, 7.799, 20.909], [7.182, 6.432, 22.388], [7.204, 3.517, 17.072], [3.636, 7.511, 18.85], [7.213, 5.008, 18.574], [9.154, 2.044, 16.733], [8.929, 6.388, 20.43], [7.191, 9.228, 22.451], [2.082, 10.077, 16.813], [3.619, 4.996, 18.472], [0.163, 2.298, 18.804], [1.936, 5.139, 22.018], [8.305, 7.09, 16.32], [7.182, 2.545, 20.943], [0.257, 5.016, 18.449], [7.07, 8.785, 17.063], [8.934, 5.139, 22.02], [6.746, 8.564, 15.034], [5.305, 7.491, 16.979], [5.44, -0.123, 22.034], [1.941, 1.135, 20.454], [0.222, 3.492, 17.12], [8.937, 8.916, 20.628], [1.94, -0.123, 22.032], [5.321, 10.033, 16.659], [1.987, 0.926, 18.373], [3.691, 8.791, 17.271], [2.067, 7.557, 16.859], [4.7, 10.115, 12.767], [5.765, 0.86, 14.796], [6.833, 5.823, 14.378], [5.491, 4.634, 16.804], [8.415, 10.07, 12.568], [9.182, 2.142, 14.488], [5.811, 4.022, 13.801], [1.99, 2.357, 16.972], [8.932, 5.744, 11.669], [8.948, 9.677, 16.991]]}, "notes_on_the_results": {"known_limit": "Where our DFT code holds a lanthanide's 4f shell in the core, it uses pslibrary's PAW files with an added f projector. That projector was set by agreement with VASP, so a repeat in VASP isn't wholly independent. "}, "run_times": ["melt and quench of 2 cells with the learned potential PET-MAD, 64 runs (154 atoms): 1,901 to 5,498 s each on 4 vCPUs (AMD EPYC, Intel Xeon).", "r²SCAN relaxation in our DFT code, 128 runs (154 atoms): 103 to 530 s each on 16 vCPUs (AMD EPYC, Intel Xeon).", "HSE06 single point in our DFT code, 4 runs (154 atoms): 610 to 1,066 s each on 16 vCPUs (AMD EPYC, Intel Xeon)."]}